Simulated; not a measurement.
{"formula": "NaGaSiO4", "space_group": "P6_3", "property": "relaxed structure and formation energy", "method": {"name": "r²SCAN", "program": "dft", "known_error": "On oxides and halides in our tests, it missed measured formation enthalpies by 0.07 eV per atom and volumes by 1% on average. Its competing phases and elements may have used any of our builds. Put on one zero, their energies agreed within 0.13 meV per atom in nine of ten, but about one magnetic run in fifty ended in another state."}, "notes": ["A learned potential took the relaxation's first steps, and DFT finished it. No distortion of lower symmetry was looked for, except any that an order of spins or orbitals brings, so the crystal may be unstable against one.", "The hull is built from a list of measured and predicted phases of these elements, in the same method. Most of those were relaxed by a learned potential and then loosely by DFT, which in a few left the potential's cell as it was.", "A label such as Na1 counts that element's sites, in the structure's order.", "The formation energy is relative to bcc Na, α-Ga, diamond Si and O₂ molecules.", "Our list of phases has no other structure of this formula, so none was compared.", "The gap in r²SCAN is typically 20 to 30% too narrow, by our tests."], "structure": {"cell": {"a": 8.723, "c": 8.241}, "sites": [["Na", "2a", 0, 0, 0], ["Na", "2b", "1/3", "2/3", 0.0095], ["Na", "2b", "1/3", "2/3", 0.5866], ["Ga", "6c", 0.0288, 0.343, 0.3234], ["Si", "6c", 0.0257, 0.342, 0.7085], ["O", "6c", 0.0881, 0.5345, 0.7914], ["O", "6c", 0.1048, 0.2376, 0.8111], ["O", "6c", 0.1171, 0.3811, 0.5296], ["O", "6c", 0.1885, 0.7785, 0.1921]], "relaxed_in": "r²SCAN", "before_relaxation": {"source": "a calculated one from the Materials Project", "space_group": "P6_3", "cell": {"a": 8.844, "c": 8.36}, "sites": [["Na", "2a", 0, 0, 0], ["Na", "2b", "1/3", "2/3", 0.0061], ["Na", "2b", "1/3", "2/3", 0.5786], ["Ga", "6c", 0.0275, 0.3428, 0.3192], ["Si", "6c", 0.0247, 0.3417, 0.7042], ["O", "6c", 0.0872, 0.5335, 0.7869], ["O", "6c", 0.1054, 0.2385, 0.8053], ["O", "6c", 0.1138, 0.3812, 0.5253], ["O", "6c", 0.1888, 0.7795, 0.1897]]}}, "values": {"formation_energy_eV_per_atom": -2.524, "energy_above_hull_meV_per_atom": 0, "cohesive_energy_eV_per_atom": 5.37, "band_gap_eV": 4.69, "gap_is_direct": true, "least_direct_gap_eV": 4.69, "density_g_per_cm3": 3.39, "volume_Å3_per_atom": 12.93, "magnetic_order": "none", "dimensions_of_bonding": 3, "is_polar": true, "nearest_neighbours_Å": {"Si–O": 1.63, "Ga–O": 1.83, "Na–O": 2.3}, "neighbours": {"Na1": "9 O (3 at 2.38, 3 at 2.96 and 3 at 3.13 Å) [3 more O at 3.48 Å]", "Na2": "6 O (3 at 2.46 and 3 at 2.58 Å) [NaO₆ octahedron, angles 77 to 99°]", "Na3": "6 O (3 at 2.30 and 3 at 2.51 Å)", "Ga": "4 O (3 at 1.83 and 1 at 1.84 Å) [GaO₄ tetrahedron, angles 105 to 115°]", "Si": "4 O at 1.63 Å [SiO₄ tetrahedron]", "O1": "1 Si at 1.63 Å, 1 Ga at 1.83 Å (Si–O–Ga 132°) and 2 Na at 2.51 and 2.58 Å", "O2 and O3": "1 Si at 1.63 Å, 1 Ga at 1.83 to 1.84 Å (Si–O–Ga 123 to 133°) and 2 Na (1 at 2.30 to 2.38 and 1 at 2.96 to 3.13 Å)", "O4": "1 Si at 1.63 Å, 1 Ga at 1.83 Å (Si–O–Ga 121°) and 1 Na at 2.46 Å"}, "shortest_distances_of_other_pairs_Å": {"Na–Si": 2.94, "Ga–Si": 3.01, "Na–Ga": 3.22, "Na–Na": 3.49}, "lowest_mixture_of_other_formulas": [{"formula": "NaGaSi2O6", "space_group": "C2/c", "share_of_atoms": 0.714, "formation_energy_eV_per_atom": -2.693, "structure_is_from": "the Materials Project"}, {"formula": "NaGaO2", "space_group": "Pna2_1", "share_of_atoms": 0.286, "formation_energy_eV_per_atom": -2.06, "structure_is_from": "the Materials Project"}], "energy_above_that_mixture_meV_per_atom": -12}, "notes_on_the_results": {"notes": ["Through its 9 O, Na1 shares faces with 2 Na, edges with 3 Ga and 3 Si, and corners with 3 Na, 3 Ga and 3 Si. Through its 6 O, Na2 shares a face with 1 Na, and corners with 6 Ga and 6 Si. Through its 6 O, Na3 shares a face with 1 Na, edges with 3 Si, and corners with 3 Na (Na–O–Na 150°) and 6 Ga. Through its 4 O, Ga shares an edge with 1 Na, and corners with 5 Na and 4 Si. Through its 4 O, Si shares edges with 2 Na, and corners with 3 Na and 4 Ga.", "The relaxed crystal is itself among the listed phases, one from the Materials Project, and the Materials Project or the COD lists a sample in its space group.", "No moments survive from a start with parallel spins.", "The band gap is direct, at Γ."]}, "run_times": {"relaxation_and_ground_state": ["The learned potential PET-MAD, first guess at the structure, which DFT may not use (42 atoms): 12 s on 4 vCPUs (Intel Xeon).", "r²SCAN single point, 2 runs (42 atoms): 14 s (5×5×5 k-mesh) and 15 s (3×3×3 k-mesh, spin-polarised) on 16 vCPUs (AMD EPYC).", "r²SCAN relaxation (42 atoms, 3×3×3 k-mesh, 4 steps): 12 s on 16 vCPUs (AMD EPYC).", "r²SCAN single point with band energies, 2 runs (42 atoms, 3×3×3 k-mesh): 12 s (bands at 4 k-points) and 30 s (bands at 47 k-points) on 16 vCPUs (AMD EPYC).", "Together these used 23 vCPU-minutes."]}}